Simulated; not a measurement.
{"formula": "BaSi2O5", "space_group": "Pnma", "property": "spin–orbit splittings at the band edges", "method": {"name": "r²SCAN with spin–orbit coupling", "program": "dft", "known_error": "In our tests on 11 semiconductors with no atom heavier than tellurium, r²SCAN's split-off energies were typically 5% under the measured ones (in Carrier and Wei, arXiv:cond-mat/0403409), while its gaps are usually too narrow, and its spin splittings have had only one test against measurement (Sakano et al., arXiv:1205.3005)."}, "notes": ["The bands, and so the gap, were made self-consistent with spin–orbit coupling, with no atom moved.", "The crystal has an inversion, which with time reversal keeps every level twofold, so no band's spins are split.", "Coordinates of k are in the reciprocal axes of the conventional cell.", "The remaining notes are on the crystal's structure and ground state.", "A crystal with this formula and space group has been made, but this one began from another, predicted structure, and needn't have the same arrangement of atoms.", "The gap in r²SCAN is typically 20 to 30% too narrow, by our tests."], "caution": "The crystal's structure or ground state is in some doubt; see the notes after the results.", "values": {"r²SCAN_gap_without_the_coupling_eV": 5.53, "r²SCAN_gap_with_the_coupling_eV": 5.53, "valence_top_at": "near k = (0, 0.25, 0)", "conduction_bottom_at": "Γ", "valence_spin_splitting_meV": 0, "valence_spin_splitting_coefficient_α_eV_Å": 0, "conduction_spin_splitting_meV": 0, "conduction_spin_splitting_coefficient_α_eV_Å": 0}, "structure": {"cell": {"a": 5.115, "b": 7.469, "c": 13.249}, "sites": [["Ba", "4c", 0.1933, 0.25, 0.038], ["Si", "8d", 0.1892, 0.0391, 0.3019], ["O", "4c", 0.1532, 0.25, 0.2696], ["O", "8d", 0.1041, 0.0425, 0.7187], ["O", "8d", 0.2186, 0.5205, 0.9154]], "relaxed_in": "r²SCAN", "starting_structure": "a calculated one from the Alexandria database"}, "ground_state": {"method": "r²SCAN", "program": "dft", "energy_above_hull_meV_per_atom": 94, "magnetic_order": "none"}, "notes_on_the_results": {"notes": ["Without the coupling, neither edge is a threefold level that lies clear of the other bands, so no split-off energy is given.", "The remaining notes are on the crystal's structure and ground state.", "The crystal lies 94 meV per atom above another structure of this formula, a measured one (COD 9000082) in space group Pnma too but with its atoms arranged differently."]}, "run_times": {"this_property": ["r²SCAN+SOC single point with band energies (32 atoms, 24 k-points, with a search for the band edges over many further k-points): 30 s on 16 vCPUs (AMD EPYC)."]}}